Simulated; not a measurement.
{"material": "amorphous Fe₈₂B₁₂Ta₆", "nominal_atomic_percent": {"B": 12.0, "Fe": 82.0, "Ta": 6.0}, "how_its_cells_were_made": "The learned potential PET-OMat-S 1.0 cooled 4 melts of about 100 atoms (starting temperature 2500 to 2700 K) at 69 to 74 K/ps, with its pressure corrected to DFT's, to 45% of their starting temperature, and then to 300 K in a few ps. VASP, in r²SCAN at one k-point, with collinear spin from a ferromagnetic start, then relaxed each glass's atoms and volume at 0 K. So fast a quench leaves more disorder than a real glass has, and the composition may really crystallise or unmix.", "cell": "Number 4 of 4. One cell's values scatter about the glass's.", "atoms_in_the_cell": {"B": 12, "Fe": 82, "Ta": 6}, "structure": {"method": "A learned potential's quench, relaxed in r²SCAN by VASP.", "cubic_cell_side_angstrom": 10.474, "positions_angstrom": {"B": [[1.29, 7.55, 1.27], [9.75, 0.07, 10.19], [8.2, 5.81, 1.12], [4.27, 0.79, 3.91], [10.25, 5.75, 3.64], [3.75, 8.79, 8.4], [5.09, 3.79, 2.15], [4.06, 6.96, 4.1], [1.4, 2.27, 1.27], [0.78, 7.24, 6.64], [8.71, 2.82, 4.28], [7.48, 6.9, 5.0]], "Fe": [[3.52, 6.85, 9.33], [3.99, 5.36, 2.78], [7.7, 1.74, 9.23], [2.6, 1.44, 2.85], [7.77, 1.71, 1.46], [5.99, 1.76, 5.06], [3.27, 3.22, 7.19], [3.61, 9.11, 4.36], [6.89, 3.44, 3.3], [2.32, 5.72, 0.99], [3.43, 5.0, 5.21], [9.91, 1.46, 8.1], [2.58, 4.44, 9.38], [6.67, 9.97, 2.06], [9.68, 7.55, 8.0], [1.79, 9.24, 2.51], [1.89, 6.76, 3.22], [4.66, 5.25, 7.92], [7.89, 8.73, 3.87], [0.72, 3.42, 7.15], [10.14, 7.99, 2.77], [4.19, 3.11, 3.95], [3.66, 0.51, 8.53], [5.03, 9.72, 6.6], [9.92, 9.93, 4.15], [10.11, 8.47, 0.06], [5.55, 0.83, 0.03], [0.59, 4.06, 0.44], [9.91, 2.0, 0.26], [1.09, 10.34, 9.11], [7.62, 8.02, 9.14], [8.88, 9.85, 8.48], [10.07, 1.57, 5.54], [5.65, 3.85, 6.2], [8.23, 6.37, 3.13], [10.45, 1.85, 3.04], [10.26, 3.91, 4.87], [9.63, 3.79, 8.89], [3.76, 1.16, 5.83], [9.22, 4.05, 2.59], [4.58, 5.07, 0.23], [1.69, 2.23, 9.48], [8.17, 4.87, 4.9], [8.27, 3.93, 0.38], [6.07, 3.17, 0.51], [6.76, 4.01, 8.8], [1.62, 0.3, 4.72], [5.75, 1.76, 7.55], [6.32, 5.54, 1.85], [10.25, 6.04, 1.5], [1.88, 2.73, 5.07], [6.52, 6.12, 9.94], [7.72, 10.07, 0.0], [3.12, 0.81, 0.46], [1.6, 8.12, 8.33], [7.86, 7.85, 1.21], [9.55, 7.17, 5.28], [5.77, 7.77, 2.92], [6.36, 10.04, 8.48], [4.4, 2.78, 9.31], [5.41, 1.63, 2.41], [7.93, 0.97, 3.86], [8.98, 5.99, 9.67], [5.51, 7.65, 7.94], [1.33, 8.34, 4.87], [3.63, 7.54, 1.73], [9.9, 5.4, 7.05], [9.16, 10.16, 1.9], [2.46, 8.84, 0.05], [7.63, 8.55, 6.56], [0.89, 6.4, 9.71], [1.15, 5.75, 5.26], [7.77, 0.46, 6.48], [0.86, 0.29, 1.09], [5.65, 7.67, 5.41], [4.21, 9.92, 2.15], [5.86, 10.01, 4.3], [5.88, 5.52, 4.4], [1.92, 5.58, 7.53], [3.32, 3.21, 1.11], [2.57, 9.65, 6.78], [1.63, 1.27, 7.08]], "Ta": [[1.58, 4.12, 2.93], [5.29, 8.61, 0.0], [8.23, 3.05, 6.73], [7.39, 6.01, 7.22], [3.32, 7.31, 6.43], [10.41, 9.6, 6.6]]}}, "density": {"method": "The volume that VASP's r²SCAN gave after the learned potential's quench.", "known_error": "Against 31 measured amorphous metals it was 3% high on average, and its root-mean-square error in a change was 9%.", "g_per_cm3": 8.37}}